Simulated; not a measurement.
{"formula": "ScCr2B4", "space_group": "Immm", "property": "relaxed structure and formation energy", "method": {"name": "r²SCAN", "program": "dft", "known_error": "On magnetic metals in our tests, it missed measured formation enthalpies by 0.08 eV per atom and volumes by 2% on average. Its competing phases and elements may have used any of our builds. Put on one zero, their energies agreed within 0.13 meV per atom in nine of ten, but about one magnetic run in fifty ended in another state."}, "notes": ["A learned potential took the relaxation's first steps, and DFT finished it. No distortion of lower symmetry was looked for, except any that an order of spins or orbitals brings, so the crystal may be unstable against one.", "The hull is built from a list of measured and predicted phases of these elements, in the same method. Most of those were relaxed by a learned potential and then loosely by DFT, which in a few left the potential's cell as it was.", "In our tests the cohesive energies of 22 transition metals missed by 0.4 eV per atom on average, and a compound carries its elements' errors in proportion.", "The states at the Fermi level are averaged over about 0.1 eV.", "A label such as B1 counts that element's sites, in the structure's order.", "Our list of phases has no other structure of this formula, so none was compared.", "r²SCAN puts the magnetic metals Cr, Fe and Co too low in energy beside many of their compounds, so one that has been made can seem unstable, most of all where that element is among its competing phases. In our tests, the formation energies of CoSb, Co₂P, Zr₂Co, HfCo₂, FeGe, FeSi and Cr₃Si lay about 0.1 to 0.2 eV per atom above measured ones, but those of Pt's alloys with Cr or Fe (CrPt₃, FePt, FePt₃ and Fe₃Pt) lay about as far below.", "r²SCAN can give a metal moments that are too large, or that the real one lacks, and can choose the wrong order."], "caution": "Some of these results are doubtful; see the notes after them.", "values": {"formation_energy_eV_per_atom": -0.555, "energy_above_hull_meV_per_atom": 76, "cohesive_energy_eV_per_atom": 5.66, "band_gap_eV": 0.0, "states_at_fermi_level_per_eV_per_atom": 0.28, "unenhanced_sommerfeld_coefficient_mJ_per_K2_per_mol_of_atoms": 0.66, "density_g_per_cm3": 4.85, "volume_Å3_per_atom": 9.39, "magnetic_order": "antiferromagnetic", "kind_of_order_is_decided_in_this_method": true, "net_moment_μB_per_formula_unit": 0.0, "dimensions_of_bonding": 3, "is_polar": false, "nearest_neighbours_Å": {"B–B": 1.77, "Cr–B": 2.24, "Sc–B": 2.43}, "neighbours": {"Sc": "12 B (8 at 2.43 and 4 at 2.50 Å), 4 Cr at 2.89 Å and 4 Sc (2 at 3.02 and 2 at 3.30 Å)", "Cr": "7 B (2 at 2.24, 1 at 2.26 and 4 at 2.31 Å), 6 Cr (4 at 2.79 and 2 at 3.02 Å) and 2 Sc at 2.89 Å", "B1": "3 B (2 at 1.77 and 1 at 1.89 Å), 2 Cr at 2.24 Å and 4 Sc at 2.43 Å", "B2": "2 B at 1.77 Å (117° apart), 5 Cr (1 at 2.26 and 4 at 2.31 Å) and 2 Sc at 2.50 Å"}, "lowest_mixture_of_other_formulas": [{"formula": "ScCrB4", "space_group": "Pbam", "share_of_atoms": 0.857, "formation_energy_eV_per_atom": -0.737, "structure_is_by_analogy": true}, {"formula": "Cr", "share_of_atoms": 0.143}], "energy_above_that_mixture_meV_per_atom": 76}, "structure": {"cell": {"a": 3.018, "b": 3.302, "c": 13.194}, "sites": [["Sc", "2a", 0, 0, 0], ["Cr", "4j", 0.5, 0, 0.1866], ["B", "4i", 0, 0, 0.4283], ["B", "4j", 0.5, 0, 0.3581]], "relaxed_in": "r²SCAN", "before_relaxation": {"source": "a calculated one from the Alexandria database", "space_group": "Immm", "cell": {"a": 3.018, "b": 3.142, "c": 13.219}, "sites": [["Sc", "2a", 0, 0, 0], ["Cr", "4j", 0.5, 0, 0.1893], ["B", "4i", 0, 0, 0.4269], ["B", "4j", 0.5, 0, 0.3567]]}}, "notes_on_the_results": {"notes": ["The formation energy is relative to hcp Sc (ferromagnetic in r²SCAN, unlike the real metal; the moments lower that metal by about 40 meV per Sc atom), antiferromagnetic bcc Cr and α-rhombohedral B.", "In its magnetic order, a distortion strains the crystal by up to 0.6%, which is averaged out in the structure that is given.", "It has no gap, as the valence and conduction bands overlap, by at least 0.50 eV."]}, "run_times": {"relaxation_and_ground_state": ["The learned potential PET-OMat, first guess at the structure, which DFT may not use (7 atoms): 13 s on 4 vCPUs (AMD EPYC).", "r²SCAN single point, 17 runs (7 atoms): from 6 s (144 k-points, spin-polarised) to 13 s (675 k-points, spin-polarised, light settings) on 4 vCPUs (AMD EPYC), summing to 2.5 min.", "r²SCAN single point, 22 runs: from 8 s (14 atoms, 400 k-points, light settings) to 58 s (28 atoms, 400 k-points, spin-polarised, light settings) on 16 vCPUs (AMD EPYC), summing to 5.7 min.", "r²SCAN relaxation, 9 runs (spin-polarised): from 11 s (7 atoms, 640 k-points, 7 steps) to 35 s (14 atoms, 288 k-points, 10 steps) on 16 vCPUs (AMD EPYC), summing to 2.7 min.", "r²SCAN single point with band energies, 3 runs (14 atoms, 756 k-points, spin-polarised): from 24 s (bands at 45 k-points) to 38 s (bands at 498 k-points) on 16 vCPUs (AMD EPYC), summing to 95 s.", "Together these used 2.8 vCPU-hours."]}}